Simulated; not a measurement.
{"material": "amorphous Ti₀.₅Zr₀.₅O₁.₄₅N₀.₃₆ on GaN", "family": "amorphous insulators on GaN and silicon carbide", "design": {"channel": "GaN", "host": "Zr", "guest": "Ti", "share": 0.5, "nitrogen": 0.2}, "what": "one periodic stack of amorphous Ti₀.₅Zr₀.₅O₁.₄₅N₀.₃₆ and GaN(0001), with two interfaces", "formula": "Ga120Ti20Zr20H18N136O65", "method": "Quenched from the melt with the learned potential PET-MAD, and partly relaxed in r²SCAN with the channel's inner planes held. The barriers use this stack's line-up, HSE06 edges for the channel, and dielectric-dependent PBE0 edges for the vibrating glass. The channel is two mirrored halves, whose backs are capped with hydrogen and face each other across a gap.", "check_against_measurements": {"summary": "Barriers for holes were compared with 18 photoemission values from three groups, mostly of simple oxides on GaN. A change of insulator within one group's values was 0.63 eV off, against 1.03 eV for predicting no change, but among the metal oxides alone it was hardly better than predicting no change. Barriers for electrons failed the same check (1.6 eV off, no better than no change), and oxynitrides, the interface's own dipole and the other properties are unchecked.", "properties": {"barrier for holes": {"bar": "missed, with an error in a change of 0.63 eV, where 0.5 was allowed and predicting no change gives 1.03", "least_change_taken_as_resolved": "0.65 eV"}}, "failed": {"barrier for electrons": "an error in a change of 1.63 eV, against a bar of 0.50 and 1.60 for predicting no change"}}, "known_limit": "Against 12 measured cases on GaN and SiC, ten of this method's conduction edges were within about 0.8 eV, as often high as low. MgO's was about 3 eV too low, and that of an oxide of Al and Ti 1.5 eV too high. So a change in the barrier for electrons between insulators was no better than predicting none.", "caveats": ["By our own rule, a cell is partly crystallised if its cations' strongest Bragg peak is over half a perfect crystal's. Glassy ones have 0.15 to 0.4 of it, and some lie between.", "The hybrid's gaps of these glasses can miss those of real films by about 2 eV either way. Silica's is 9.9 eV against a measured 8.9 (Afanas'ev and Stesmans, 2000), and MgO's barriers on GaN are 2.3 eV for holes and 0.1 for electrons, against a measured 1.2 and 2.8 (Supardan and colleagues, 2019)."], "against_photoemission": "This very pair wasn't compared. In the check's TiO₂ on GaN, the insulator's conduction edge over the channel's valence edge is 0.53 eV above one group's measured value, and the barrier for holes is 0.34 eV above one group's measured value. In the check's ZrO₂ on GaN, the insulator's conduction edge over the channel's valence edge is 0.32 eV below one group's measured value, and the barrier for holes is 0.75 eV above one group's measured value. Nitrogen moves the valence edge, and this design may miss by another amount.", "quench_ps": 13.8, "partly_crystallised": false, "strongest_bragg_peak_of_the_cations": 0.251, "barriers_ev": {"electrons": 1.278, "holes": -0.614}, "r2scan_gap_at_one_k_point_ev": 1.754, "largest_force_left_ev_angstrom": 0.135, "structure_from_learned_potential": {"lattice_angstrom": [[9.567, 5.524, 0.0], [-9.567, 5.524, 0.0], [0.0, 0.0, 46.857]], "sites_fractional": [["Ga", 0.998, 0.4978, 0.5967], ["Ga", 0.1656, 0.8334, 0.596], ["Ga", 0.9977, 0.9985, 0.5981], ["Ga", 0.1671, 0.3326, 0.5986], ["Ga", 0.3369, 0.6687, 0.5982], ["Ga", 0.3332, 0.1656, 0.5992], ["Ga", 0.4983, 0.4992, 0.5987], ["Ga", 0.665, 0.8358, 0.5986], ["Ga", 0.4982, 0.0002, 0.5987], ["Ga", 0.6669, 0.3356, 0.5976], ["Ga", 0.8325, 0.6662, 0.5971], ["Ga", 0.8339, 0.1666, 0.5984], ["N", 0.1671, 0.6657, 0.5855], ["N", 0.3329, 0.0004, 0.5842], ["N", 0.1658, 0.1653, 0.5856], ["N", 0.3309, 0.4996, 0.5847], ["N", 0.5, 0.8359, 0.5844], ["N", 0.4987, 0.3319, 0.5852], ["N", 0.6659, 0.6683, 0.5857], ["N", 0.8329, 0.0, 0.5846], ["N", 0.6669, 0.1674, 0.5851], ["N", 0.8327, 0.5006, 0.5838], ["N", 0.9984, 0.8332, 0.5843], ["N", 0.0007, 0.3321, 0.5847], ["Ga", 0.1673, 0.6664, 0.5432], ["Ga", 0.3343, 0.0009, 0.543], ["Ga", 0.1669, 0.1665, 0.5435], ["Ga", 0.3328, 0.4998, 0.5433], ["Ga", 0.5003, 0.834, 0.5431], ["Ga", 0.4997, 0.333, 0.5434], ["Ga", 0.6663, 0.667, 0.5435], ["Ga", 0.8333, 0.9999, 0.5432], ["Ga", 0.6669, 0.1666, 0.5434], ["Ga", 0.8331, 0.4999, 0.5426], ["Ga", 0.9997, 0.8336, 0.5427], ["Ga", 0.0003, 0.3327, 0.5431], ["N", 0.0, 0.5, 0.5297], ["N", 0.1667, 0.8333, 0.5297], ["N", 0.0, 0.0, 0.5297], ["N", 0.1667, 0.3333, 0.5297], ["N", 0.3333, 0.6667, 0.5297], ["N", 0.3333, 0.1667, 0.5297], ["N", 0.5, 0.5, 0.5297], ["N", 0.6667, 0.8333, 0.5297], ["N", 0.5, 0.0, 0.5297], ["N", 0.6667, 0.3333, 0.5297], ["N", 0.8333, 0.6667, 0.5297], ["N", 0.8333, 0.1667, 0.5297], ["Ga", 0.0, 0.5, 0.4879], ["Ga", 0.1667, 0.8333, 0.4879], ["Ga", 0.0, 0.0, 0.4879], ["Ga", 0.1667, 0.3333, 0.4879], ["Ga", 0.3333, 0.6667, 0.4879], ["Ga", 0.3333, 0.1667, 0.4879], ["Ga", 0.5, 0.5, 0.4879], ["Ga", 0.6667, 0.8333, 0.4879], ["Ga", 0.5, 0.0, 0.4879], ["Ga", 0.6667, 0.3333, 0.4879], ["Ga", 0.8333, 0.6667, 0.4879], ["Ga", 0.8333, 0.1667, 0.4879], ["N", 0.1667, 0.6667, 0.4743], ["N", 0.3333, 1.0, 0.4743], ["N", 0.1667, 0.1667, 0.4743], ["N", 0.3333, 0.5, 0.4743], ["N", 0.5, 0.8333, 0.4743], ["N", 0.5, 0.3333, 0.4743], ["N", 0.6667, 0.6667, 0.4743], ["N", 0.8333, 1.0, 0.4743], ["N", 0.6667, 0.1667, 0.4743], ["N", 0.8333, 0.5, 0.4743], ["N", 0.0, 0.8333, 0.4743], ["N", 1.0, 0.3333, 0.4743], ["Ga", 0.1667, 0.6667, 0.4325], ["Ga", 0.3333, 1.0, 0.4325], ["Ga", 0.1667, 0.1667, 0.4325], ["Ga", 0.3333, 0.5, 0.4325], ["Ga", 0.5, 0.8333, 0.4325], ["Ga", 0.5, 0.3333, 0.4325], ["Ga", 0.6667, 0.6667, 0.4325], ["Ga", 0.8333, 1.0, 0.4325], ["Ga", 0.6667, 0.1667, 0.4325], ["Ga", 0.8333, 0.5, 0.4325], ["Ga", 0.0, 0.8333, 0.4325], ["Ga", 1.0, 0.3333, 0.4325], ["N", 0.0, 0.5, 0.4188], ["N", 0.1667, 0.8333, 0.4188], ["N", 0.0, 0.0, 0.4188], ["N", 0.1667, 0.3333, 0.4188], ["N", 0.3333, 0.6667, 0.4188], ["N", 0.3333, 0.1667, 0.4188], ["N", 0.5, 0.5, 0.4188], ["N", 0.6667, 0.8333, 0.4188], ["N", 0.5, 0.0, 0.4188], ["N", 0.6667, 0.3333, 0.4188], ["N", 0.8333, 0.6667, 0.4188], ["N", 0.8333, 0.1667, 0.4188], ["Ga", 0.0, 0.5, 0.3771], ["Ga", 0.1667, 0.8333, 0.3771], ["Ga", 0.0, 0.0, 0.3771], ["Ga", 0.1667, 0.3333, 0.3771], ["Ga", 0.3333, 0.6667, 0.3771], ["Ga", 0.3333, 0.1667, 0.3771], ["Ga", 0.5, 0.5, 0.3771], ["Ga", 0.6667, 0.8333, 0.3771], ["Ga", 0.5, 0.0, 0.3771], ["Ga", 0.6667, 0.3333, 0.3771], ["Ga", 0.8333, 0.6667, 0.3771], ["Ga", 0.8333, 0.1667, 0.3771], ["N", 0.1667, 0.6667, 0.3634], ["N", 0.3333, 1.0, 0.3634], ["N", 0.1667, 0.1667, 0.3634], ["N", 0.3333, 0.5, 0.3634], ["N", 0.5, 0.8333, 0.3634], ["N", 0.5, 0.3333, 0.3634], ["N", 0.6667, 0.6667, 0.3634], ["N", 0.8333, 1.0, 0.3634], ["N", 0.6667, 0.1667, 0.3634], ["N", 0.8333, 0.5, 0.3634], ["N", 0.0, 0.8333, 0.3634], ["N", 1.0, 0.3333, 0.3634], ["H", 0.3333, 1.0, 0.3417], ["H", 0.1667, 0.1667, 0.3417], ["H", 0.3333, 0.5, 0.3417], ["H", 0.5, 0.8333, 0.3417], ["H", 0.6667, 0.6667, 0.3417], ["H", 0.6667, 0.1667, 0.3417], ["H", 0.8333, 0.5, 0.3417], ["H", 0.0, 0.8333, 0.3417], ["H", 1.0, 0.3333, 0.3417], ["Ga", 0.0072, 0.5042, 0.9996], ["Ga", 0.1734, 0.8366, 0.9983], ["Ga", 1.0, 0.0036, 0.9997], ["Ga", 0.1657, 0.336, 0.9982], ["Ga", 0.3337, 0.6678, 0.9983], ["Ga", 0.3305, 0.1679, 0.9993], ["Ga", 0.5019, 0.5097, 0.9972], ["Ga", 0.6657, 0.8411, 0.9996], ["Ga", 0.5005, 0.0039, 0.9988], ["Ga", 0.6644, 0.3314, 0.0065], ["Ga", 0.8351, 0.672, 0.0068], ["Ga", 0.8391, 0.1737, 0.0022], ["N", 0.1686, 0.6694, 0.0137], ["N", 0.3348, 0.004, 0.0142], ["N", 0.1662, 0.1706, 0.0141], ["N", 0.3339, 0.5009, 0.0127], ["N", 0.4972, 0.8354, 0.0135], ["N", 0.5009, 0.3405, 0.0121], ["N", 0.6691, 0.6738, 0.0136], ["N", 0.8336, 0.0029, 0.014], ["N", 0.6685, 0.1686, 0.0152], ["N", 0.835, 0.5019, 0.0122], ["N", 0.0047, 0.8363, 0.0129], ["N", 0.0038, 0.3399, 0.0147], ["Ga", 0.1681, 0.6676, 0.055], ["Ga", 0.3337, 0.0004, 0.0551], ["Ga", 0.1666, 0.1678, 0.0552], ["Ga", 0.3326, 0.5, 0.0545], ["Ga", 0.4987, 0.8333, 0.055], ["Ga", 0.4974, 0.3339, 0.0554], ["Ga", 0.6648, 0.6676, 0.0559], ["Ga", 0.8333, 0.9998, 0.0555], ["Ga", 0.6662, 0.1644, 0.0566], ["Ga", 0.8353, 0.4999, 0.0566], ["Ga", 0.0036, 0.8363, 0.0558], ["Ga", 0.0016, 0.3342, 0.0557], ["N", 0.0, 0.5, 0.0691], ["N", 0.1667, 0.8333, 0.0691], ["N", 0.0, 0.0, 0.0691], ["N", 0.1667, 0.3333, 0.0691], ["N", 0.3333, 0.6667, 0.0691], ["N", 0.3333, 0.1667, 0.0691], ["N", 0.5, 0.5, 0.0691], ["N", 0.6667, 0.8333, 0.0691], ["N", 0.5, 0.0, 0.0691], ["N", 0.6667, 0.3333, 0.0691], ["N", 0.8333, 0.6667, 0.0691], ["N", 0.8333, 0.1667, 0.0691], ["Ga", 0.0, 0.5, 0.1109], ["Ga", 0.1667, 0.8333, 0.1109], ["Ga", 0.0, 0.0, 0.1109], ["Ga", 0.1667, 0.3333, 0.1109], ["Ga", 0.3333, 0.6667, 0.1109], ["Ga", 0.3333, 0.1667, 0.1109], ["Ga", 0.5, 0.5, 0.1109], ["Ga", 0.6667, 0.8333, 0.1109], ["Ga", 0.5, 0.0, 0.1109], ["Ga", 0.6667, 0.3333, 0.1109], ["Ga", 0.8333, 0.6667, 0.1109], ["Ga", 0.8333, 0.1667, 0.1109], ["N", 0.1667, 0.6667, 0.1245], ["N", 0.3333, 1.0, 0.1245], ["N", 0.1667, 0.1667, 0.1245], ["N", 0.3333, 0.5, 0.1245], ["N", 0.5, 0.8333, 0.1245], ["N", 0.5, 0.3333, 0.1245], ["N", 0.6667, 0.6667, 0.1245], ["N", 0.8333, 1.0, 0.1245], ["N", 0.6667, 0.1667, 0.1245], ["N", 0.8333, 0.5, 0.1245], ["N", 0.0, 0.8333, 0.1245], ["N", 1.0, 0.3333, 0.1245], ["Ga", 0.1667, 0.6667, 0.1663], ["Ga", 0.3333, 1.0, 0.1663], ["Ga", 0.1667, 0.1667, 0.1663], ["Ga", 0.3333, 0.5, 0.1663], ["Ga", 0.5, 0.8333, 0.1663], ["Ga", 0.5, 0.3333, 0.1663], ["Ga", 0.6667, 0.6667, 0.1663], ["Ga", 0.8333, 1.0, 0.1663], ["Ga", 0.6667, 0.1667, 0.1663], ["Ga", 0.8333, 0.5, 0.1663], ["Ga", 0.0, 0.8333, 0.1663], ["Ga", 1.0, 0.3333, 0.1663], ["N", 0.0, 0.5, 0.1799], ["N", 0.1667, 0.8333, 0.1799], ["N", 0.0, 0.0, 0.1799], ["N", 0.1667, 0.3333, 0.1799], ["N", 0.3333, 0.6667, 0.1799], ["N", 0.3333, 0.1667, 0.1799], ["N", 0.5, 0.5, 0.1799], ["N", 0.6667, 0.8333, 0.1799], ["N", 0.5, 0.0, 0.1799], ["N", 0.6667, 0.3333, 0.1799], ["N", 0.8333, 0.6667, 0.1799], ["N", 0.8333, 0.1667, 0.1799], ["Ga", 0.0, 0.5, 0.2217], ["Ga", 0.1667, 0.8333, 0.2217], ["Ga", 0.0, 0.0, 0.2217], ["Ga", 0.1667, 0.3333, 0.2217], ["Ga", 0.3333, 0.6667, 0.2217], ["Ga", 0.3333, 0.1667, 0.2217], ["Ga", 0.5, 0.5, 0.2217], ["Ga", 0.6667, 0.8333, 0.2217], ["Ga", 0.5, 0.0, 0.2217], ["Ga", 0.6667, 0.3333, 0.2217], ["Ga", 0.8333, 0.6667, 0.2217], ["Ga", 0.8333, 0.1667, 0.2217], ["N", 0.1667, 0.6667, 0.2354], ["N", 0.3333, 1.0, 0.2354], ["N", 0.1667, 0.1667, 0.2354], ["N", 0.3333, 0.5, 0.2354], ["N", 0.5, 0.8333, 0.2354], ["N", 0.5, 0.3333, 0.2354], ["N", 0.6667, 0.6667, 0.2354], ["N", 0.8333, 1.0, 0.2354], ["N", 0.6667, 0.1667, 0.2354], ["N", 0.8333, 0.5, 0.2354], ["N", 0.0, 0.8333, 0.2354], ["N", 1.0, 0.3333, 0.2354], ["H", 0.3333, 1.0, 0.2571], ["H", 0.1667, 0.1667, 0.2571], ["H", 0.3333, 0.5, 0.2571], ["H", 0.5, 0.8333, 0.2571], ["H", 0.6667, 0.6667, 0.2571], ["H", 0.6667, 0.1667, 0.2571], ["H", 0.8333, 0.5, 0.2571], ["H", 0.0, 0.8333, 0.2571], ["H", 1.0, 0.3333, 0.2571], ["Ti", 0.1862, 0.9603, 0.7258], ["Zr", 0.8293, 0.7909, 0.8304], ["O", 0.6218, 0.3858, 0.8083], ["N", 0.1048, 0.7689, 0.7267], ["O", 0.361, 0.3091, 0.8014], ["O", 0.9978, 0.0053, 0.9608], ["O", 0.1134, 0.6305, 0.8454], ["O", 0.8418, 0.3587, 0.6831], ["O", 0.0567, 0.6794, 0.9067], ["O", 0.972, 0.4713, 0.6359], ["N", 0.3088, 0.1536, 0.9595], ["Zr", 0.5119, 0.6983, 0.9341], ["O", 0.6721, 0.0026, 0.6826], ["Zr", 0.4585, 0.1983, 0.8262], ["N", 0.1962, 0.5926, 0.7323], ["O", 0.3074, 0.0235, 0.9063], ["Zr", 0.4054, 0.9386, 0.8809], ["O", 0.4752, 0.4847, 0.6365], ["O", 0.7136, 0.5297, 0.6905], ["O", 0.6866, 0.3683, 0.8972], ["O", 0.6777, 0.8936, 0.9083], ["O", 0.6485, 0.8643, 0.961], ["Ti", 0.1771, 0.6832, 0.7006], ["O", 0.1733, 0.5178, 0.678], ["O", 0.2222, 0.8999, 0.8605], ["Zr", 0.0674, 0.6247, 0.7619], ["O", 0.5465, 0.1303, 0.8546], ["Ti", 0.7323, 0.2404, 0.8845], ["Zr", 0.698, 0.3775, 0.719], ["N", 0.1323, 0.3136, 0.9577], ["Zr", 0.2997, 0.359, 0.8372], ["Zr", 0.6588, 0.169, 0.6589], ["Zr", 0.011, 0.4369, 0.8231], ["O", 0.1253, 0.478, 0.7841], ["O", 0.5776, 0.1343, 0.7964], ["Zr", 0.4032, 0.9444, 0.7779], ["O", 0.4733, 0.3637, 0.8574], ["O", 0.4013, 0.8037, 0.8509], ["Ti", 0.007, 0.3527, 0.9398], ["Zr", 0.1402, 0.0194, 0.8771], ["N", 0.8393, 0.1632, 0.6394], ["N", 0.519, 0.0439, 0.9595], ["O", 0.5816, 0.1737, 0.6975], ["O", 0.2444, 0.1541, 0.847], ["O", 0.1315, 0.1455, 0.907], ["O", 0.4352, 0.5584, 0.8225], ["Ti", 0.7832, 0.9604, 0.8749], ["O", 0.8151, 0.998, 0.7927], ["O", 0.7876, 0.1199, 0.859], ["N", 0.9918, 0.1486, 0.6841], ["O", 0.8414, 0.2644, 0.8062], ["Zr", 0.7448, 0.3505, 0.7818], ["N", 0.4865, 0.0079, 0.6394], ["Ti", 0.6491, 0.0623, 0.7226], ["O", 0.374, 0.6828, 0.6373], ["Zr", 0.6756, 0.8551, 0.7666], ["Zr", 0.7062, 0.0579, 0.818], ["O", 0.6874, 0.347, 0.6376], ["O", 0.3186, 0.0065, 0.8105], ["O", 0.0843, 0.2901, 0.7386], ["Zr", 0.6858, 0.0498, 0.9381], ["O", 0.6656, 0.8653, 0.6378], ["O", 0.9207, 0.5261, 0.7964], ["O", 0.8665, 0.4772, 0.7432], ["Ti", 0.8508, 0.5089, 0.6578], ["O", 0.3556, 0.7854, 0.9122], ["O", 0.7065, 0.2158, 0.7448], ["N", 0.5157, 0.6854, 0.6845], ["O", 0.3483, 0.0262, 0.7447], ["N", 0.6767, 0.8569, 0.8436], ["N", 0.303, 0.3157, 0.6868], ["N", 0.2212, 0.7657, 0.7885], ["O", 0.5883, 0.0773, 0.9034], ["O", 0.013, 0.8196, 0.8149], ["O", 0.603, 0.4026, 0.7531], ["O", 0.3363, 0.8341, 0.6821], ["Ti", 0.3096, 0.9744, 0.6568], ["O", 0.3991, 0.5127, 0.759], ["Ti", 0.1469, 0.1552, 0.9451], ["O", 0.8309, 0.8366, 0.6836], ["O", 0.5381, 0.5928, 0.9018], ["Ti", 0.9866, 0.1181, 0.7254], ["Ti", 0.4984, 0.8167, 0.6624], ["O", 0.3305, 0.6561, 0.9585], ["Zr", 0.5295, 0.4901, 0.7844], ["N", 0.2028, 0.8319, 0.9585], ["Ti", 0.216, 0.4618, 0.7532], ["Ti", 0.1936, 0.6906, 0.9361], ["Zr", 0.3562, 0.4977, 0.6651], ["Ti", 0.6747, 0.6813, 0.6992], ["O", 0.8486, 0.2311, 0.9125], ["N", 0.5351, 0.8648, 0.7965], ["O", 0.0626, 0.0178, 0.7374], ["Zr", 0.0102, 0.3391, 0.6658], ["O", 0.3118, 0.1385, 0.6387], ["O", 0.1641, 0.324, 0.639], ["O", 0.0044, 0.6499, 0.6776], ["N", 0.1808, 0.9923, 0.6838], ["O", 0.7957, 0.027, 0.7341], ["O", 0.0274, 0.51, 0.9598], ["Zr", 0.6235, 0.497, 0.8815], ["Ti", 0.0471, 0.5543, 0.882], ["Ti", 0.4957, 0.7486, 0.8286], ["O", 0.9746, 0.9764, 0.6381], ["O", 0.6805, 0.7198, 0.7352], ["Ti", 0.8332, 0.0116, 0.6599], ["O", 0.896, 0.4033, 0.8638], ["N", 0.9308, 0.9311, 0.8652], ["Zr", 0.9931, 0.8267, 0.6654], ["O", 0.8415, 0.2023, 0.9636], ["O", 0.1612, 0.8474, 0.6359], ["O", 0.5311, 0.9154, 0.7424], ["O", 0.1258, 0.3622, 0.8398], ["O", 0.6829, 0.7011, 0.7931], ["Ti", 0.1887, 0.1752, 0.6666], ["O", 0.7593, 0.6237, 0.8536], ["Ti", 0.3463, 0.0183, 0.9445], ["O", 0.5306, 0.5703, 0.9605], ["O", 0.8536, 0.6587, 0.6367], ["O", 0.1137, 0.4792, 0.9089], ["Ti", 0.1691, 0.8161, 0.8229]]}, "structure_after_r2scan": {"lattice_angstrom": [[9.567, 5.524, 0.0], [-9.567, 5.524, 0.0], [0.0, 0.0, 46.857]], "sites_fractional": [["Ga", 0.9983, 0.4955, 0.5974], ["Ga", 0.166, 0.8316, 0.5965], ["Ga", 0.9976, 0.9961, 0.5985], ["Ga", 0.1674, 0.3305, 0.5989], ["Ga", 0.3375, 0.6667, 0.5988], ["Ga", 0.333, 0.1636, 0.5997], ["Ga", 0.4987, 0.4971, 0.5991], ["Ga", 0.6654, 0.8339, 0.599], ["Ga", 0.4981, 0.9984, 0.5992], ["Ga", 0.6672, 0.3336, 0.5982], ["Ga", 0.8328, 0.6639, 0.5977], ["Ga", 0.8347, 0.1647, 0.5992], ["N", 0.1676, 0.6639, 0.5857], ["N", 0.3327, 0.9988, 0.5844], ["N", 0.166, 0.1633, 0.5857], ["N", 0.3316, 0.4978, 0.5849], ["N", 0.5003, 0.8339, 0.5846], ["N", 0.4989, 0.3297, 0.5854], ["N", 0.6664, 0.6663, 0.5859], ["N", 0.8334, 0.9983, 0.5848], ["N", 0.6675, 0.1658, 0.5854], ["N", 0.8332, 0.4986, 0.5841], ["N", 0.9988, 0.8311, 0.5845], ["N", 0.0014, 0.3303, 0.5848], ["Ga", 0.1673, 0.6662, 0.5435], ["Ga", 0.3341, 0.0007, 0.5432], ["Ga", 0.1668, 0.1664, 0.5438], ["Ga", 0.3329, 0.4997, 0.5436], ["Ga", 0.5002, 0.8339, 0.5434], ["Ga", 0.4997, 0.3326, 0.5437], ["Ga", 0.6664, 0.6669, 0.5438], ["Ga", 0.8332, 0.9999, 0.5435], ["Ga", 0.6668, 0.1664, 0.5438], ["Ga", 0.8331, 0.4997, 0.5429], ["Ga", 0.9996, 0.8334, 0.543], ["Ga", 0.0002, 0.3324, 0.5434], ["N", 0.0, 0.5, 0.5297], ["N", 0.1667, 0.8333, 0.5297], ["N", 0.0, 0.0, 0.5297], ["N", 0.1667, 0.3333, 0.5297], ["N", 0.3333, 0.6667, 0.5297], ["N", 0.3333, 0.1667, 0.5297], ["N", 0.5, 0.5, 0.5297], ["N", 0.6667, 0.8333, 0.5297], ["N", 0.5, 0.0, 0.5297], ["N", 0.6667, 0.3333, 0.5297], ["N", 0.8333, 0.6667, 0.5297], ["N", 0.8333, 0.1667, 0.5297], ["Ga", 0.0, 0.5, 0.4879], ["Ga", 0.1667, 0.8333, 0.4879], ["Ga", 0.0, 0.0, 0.4879], ["Ga", 0.1667, 0.3333, 0.4879], ["Ga", 0.3333, 0.6667, 0.4879], ["Ga", 0.3333, 0.1667, 0.4879], ["Ga", 0.5, 0.5, 0.4879], ["Ga", 0.6667, 0.8333, 0.4879], ["Ga", 0.5, 0.0, 0.4879], ["Ga", 0.6667, 0.3333, 0.4879], ["Ga", 0.8333, 0.6667, 0.4879], ["Ga", 0.8333, 0.1667, 0.4879], ["N", 0.1667, 0.6667, 0.4743], ["N", 0.3333, 1.0, 0.4743], ["N", 0.1667, 0.1667, 0.4743], ["N", 0.3333, 0.5, 0.4743], ["N", 0.5, 0.8333, 0.4743], ["N", 0.5, 0.3333, 0.4743], ["N", 0.6667, 0.6667, 0.4743], ["N", 0.8333, 1.0, 0.4743], ["N", 0.6667, 0.1667, 0.4743], ["N", 0.8333, 0.5, 0.4743], ["N", 0.0, 0.8333, 0.4743], ["N", 1.0, 0.3333, 0.4743], ["Ga", 0.1667, 0.6667, 0.4325], ["Ga", 0.3333, 1.0, 0.4325], ["Ga", 0.1667, 0.1667, 0.4325], ["Ga", 0.3333, 0.5, 0.4325], ["Ga", 0.5, 0.8333, 0.4325], ["Ga", 0.5, 0.3333, 0.4325], ["Ga", 0.6667, 0.6667, 0.4325], ["Ga", 0.8333, 1.0, 0.4325], ["Ga", 0.6667, 0.1667, 0.4325], ["Ga", 0.8333, 0.5, 0.4325], ["Ga", 0.0, 0.8333, 0.4325], ["Ga", 1.0, 0.3333, 0.4325], ["N", 0.0, 0.5, 0.4188], ["N", 0.1667, 0.8333, 0.4188], ["N", 0.0, 0.0, 0.4188], ["N", 0.1667, 0.3333, 0.4188], ["N", 0.3333, 0.6667, 0.4188], ["N", 0.3333, 0.1667, 0.4188], ["N", 0.5, 0.5, 0.4188], ["N", 0.6667, 0.8333, 0.4188], ["N", 0.5, 0.0, 0.4188], ["N", 0.6667, 0.3333, 0.4188], ["N", 0.8333, 0.6667, 0.4188], ["N", 0.8333, 0.1667, 0.4188], ["Ga", 0.0, 0.5, 0.3771], ["Ga", 0.1667, 0.8333, 0.3771], ["Ga", 0.0, 0.0, 0.3771], ["Ga", 0.1667, 0.3333, 0.3771], ["Ga", 0.3333, 0.6667, 0.3771], ["Ga", 0.3333, 0.1667, 0.3771], ["Ga", 0.5, 0.5, 0.3771], ["Ga", 0.6667, 0.8333, 0.3771], ["Ga", 0.5, 0.0, 0.3771], ["Ga", 0.6667, 0.3333, 0.3771], ["Ga", 0.8333, 0.6667, 0.3771], ["Ga", 0.8333, 0.1667, 0.3771], ["N", 0.1667, 0.6667, 0.3634], ["N", 0.3333, 1.0, 0.3634], ["N", 0.1667, 0.1667, 0.3634], ["N", 0.3333, 0.5, 0.3634], ["N", 0.5, 0.8333, 0.3634], ["N", 0.5, 0.3333, 0.3634], ["N", 0.6667, 0.6667, 0.3634], ["N", 0.8333, 1.0, 0.3634], ["N", 0.6667, 0.1667, 0.3634], ["N", 0.8333, 0.5, 0.3634], ["N", 0.0, 0.8333, 0.3634], ["N", 1.0, 0.3333, 0.3634], ["H", 0.3333, 1.0, 0.3417], ["H", 0.1667, 0.1667, 0.3417], ["H", 0.3333, 0.5, 0.3417], ["H", 0.5, 0.8333, 0.3417], ["H", 0.6667, 0.6667, 0.3417], ["H", 0.6667, 0.1667, 0.3417], ["H", 0.8333, 0.5, 0.3417], ["H", 0.0, 0.8333, 0.3417], ["H", 1.0, 0.3333, 0.3417], ["Ga", 0.0064, 0.5022, 0.9992], ["Ga", 0.1731, 0.835, 0.9979], ["Ga", 0.9986, 0.0019, 0.9997], ["Ga", 0.1645, 0.3336, 0.9979], ["Ga", 0.3327, 0.6657, 0.9983], ["Ga", 0.3292, 0.166, 0.9993], ["Ga", 0.501, 0.509, 0.9973], ["Ga", 0.6643, 0.8395, 0.9997], ["Ga", 0.4997, 0.0025, 0.999], ["Ga", 0.6629, 0.3288, 0.0054], ["Ga", 0.8338, 0.6707, 0.0062], ["Ga", 0.8383, 0.1725, 0.0022], ["N", 0.1676, 0.6675, 0.0136], ["N", 0.3337, 0.0025, 0.0143], ["N", 0.1648, 0.1687, 0.0141], ["N", 0.3325, 0.4991, 0.0128], ["N", 0.4957, 0.8333, 0.0137], ["N", 0.5004, 0.3393, 0.0121], ["N", 0.6687, 0.6731, 0.0139], ["N", 0.8329, 0.0017, 0.0141], ["N", 0.6683, 0.1678, 0.0154], ["N", 0.8338, 0.5004, 0.012], ["N", 0.004, 0.8348, 0.0129], ["N", 0.0035, 0.339, 0.0147], ["Ga", 0.1681, 0.6675, 0.0548], ["Ga", 0.3336, 0.0002, 0.055], ["Ga", 0.1665, 0.1678, 0.055], ["Ga", 0.3321, 0.4996, 0.0543], ["Ga", 0.4983, 0.833, 0.0548], ["Ga", 0.4977, 0.334, 0.055], ["Ga", 0.6648, 0.6677, 0.0557], ["Ga", 0.8333, 0.9998, 0.0553], ["Ga", 0.6662, 0.1647, 0.0564], ["Ga", 0.8351, 0.4997, 0.0561], ["Ga", 0.0035, 0.8361, 0.0554], ["Ga", 0.0018, 0.3343, 0.0555], ["N", 0.0, 0.5, 0.0691], ["N", 0.1667, 0.8333, 0.0691], ["N", 0.0, 0.0, 0.0691], ["N", 0.1667, 0.3333, 0.0691], ["N", 0.3333, 0.6667, 0.0691], ["N", 0.3333, 0.1667, 0.0691], ["N", 0.5, 0.5, 0.0691], ["N", 0.6667, 0.8333, 0.0691], ["N", 0.5, 0.0, 0.0691], ["N", 0.6667, 0.3333, 0.0691], ["N", 0.8333, 0.6667, 0.0691], ["N", 0.8333, 0.1667, 0.0691], ["Ga", 0.0, 0.5, 0.1109], ["Ga", 0.1667, 0.8333, 0.1109], ["Ga", 0.0, 0.0, 0.1109], ["Ga", 0.1667, 0.3333, 0.1109], ["Ga", 0.3333, 0.6667, 0.1109], ["Ga", 0.3333, 0.1667, 0.1109], ["Ga", 0.5, 0.5, 0.1109], ["Ga", 0.6667, 0.8333, 0.1109], ["Ga", 0.5, 0.0, 0.1109], ["Ga", 0.6667, 0.3333, 0.1109], ["Ga", 0.8333, 0.6667, 0.1109], ["Ga", 0.8333, 0.1667, 0.1109], ["N", 0.1667, 0.6667, 0.1245], ["N", 0.3333, 1.0, 0.1245], ["N", 0.1667, 0.1667, 0.1245], ["N", 0.3333, 0.5, 0.1245], ["N", 0.5, 0.8333, 0.1245], ["N", 0.5, 0.3333, 0.1245], ["N", 0.6667, 0.6667, 0.1245], ["N", 0.8333, 1.0, 0.1245], ["N", 0.6667, 0.1667, 0.1245], ["N", 0.8333, 0.5, 0.1245], ["N", 0.0, 0.8333, 0.1245], ["N", 1.0, 0.3333, 0.1245], ["Ga", 0.1667, 0.6667, 0.1663], ["Ga", 0.3333, 1.0, 0.1663], ["Ga", 0.1667, 0.1667, 0.1663], ["Ga", 0.3333, 0.5, 0.1663], ["Ga", 0.5, 0.8333, 0.1663], ["Ga", 0.5, 0.3333, 0.1663], ["Ga", 0.6667, 0.6667, 0.1663], ["Ga", 0.8333, 1.0, 0.1663], ["Ga", 0.6667, 0.1667, 0.1663], ["Ga", 0.8333, 0.5, 0.1663], ["Ga", 0.0, 0.8333, 0.1663], ["Ga", 1.0, 0.3333, 0.1663], ["N", 0.0, 0.5, 0.1799], ["N", 0.1667, 0.8333, 0.1799], ["N", 0.0, 0.0, 0.1799], ["N", 0.1667, 0.3333, 0.1799], ["N", 0.3333, 0.6667, 0.1799], ["N", 0.3333, 0.1667, 0.1799], ["N", 0.5, 0.5, 0.1799], ["N", 0.6667, 0.8333, 0.1799], ["N", 0.5, 0.0, 0.1799], ["N", 0.6667, 0.3333, 0.1799], ["N", 0.8333, 0.6667, 0.1799], ["N", 0.8333, 0.1667, 0.1799], ["Ga", 0.0, 0.5, 0.2217], ["Ga", 0.1667, 0.8333, 0.2217], ["Ga", 0.0, 0.0, 0.2217], ["Ga", 0.1667, 0.3333, 0.2217], ["Ga", 0.3333, 0.6667, 0.2217], ["Ga", 0.3333, 0.1667, 0.2217], ["Ga", 0.5, 0.5, 0.2217], ["Ga", 0.6667, 0.8333, 0.2217], ["Ga", 0.5, 0.0, 0.2217], ["Ga", 0.6667, 0.3333, 0.2217], ["Ga", 0.8333, 0.6667, 0.2217], ["Ga", 0.8333, 0.1667, 0.2217], ["N", 0.1667, 0.6667, 0.2354], ["N", 0.3333, 1.0, 0.2354], ["N", 0.1667, 0.1667, 0.2354], ["N", 0.3333, 0.5, 0.2354], ["N", 0.5, 0.8333, 0.2354], ["N", 0.5, 0.3333, 0.2354], ["N", 0.6667, 0.6667, 0.2354], ["N", 0.8333, 1.0, 0.2354], ["N", 0.6667, 0.1667, 0.2354], ["N", 0.8333, 0.5, 0.2354], ["N", 0.0, 0.8333, 0.2354], ["N", 1.0, 0.3333, 0.2354], ["H", 0.3333, 1.0, 0.2571], ["H", 0.1667, 0.1667, 0.2571], ["H", 0.3333, 0.5, 0.2571], ["H", 0.5, 0.8333, 0.2571], ["H", 0.6667, 0.6667, 0.2571], ["H", 0.6667, 0.1667, 0.2571], ["H", 0.8333, 0.5, 0.2571], ["H", 0.0, 0.8333, 0.2571], ["H", 1.0, 0.3333, 0.2571], ["Ti", 0.1866, 0.9539, 0.7263], ["Zr", 0.8274, 0.7827, 0.8303], ["O", 0.6229, 0.3799, 0.8086], ["N", 0.108, 0.7625, 0.7272], ["O", 0.3611, 0.2996, 0.8012], ["O", 0.9956, 0.0011, 0.961], ["O", 0.1131, 0.6214, 0.8455], ["O", 0.8428, 0.3533, 0.6833], ["O", 0.0581, 0.6733, 0.907], ["O", 0.9743, 0.4671, 0.6363], ["N", 0.3068, 0.1501, 0.9598], ["Zr", 0.5116, 0.6963, 0.9337], ["O", 0.6735, 0.9961, 0.6829], ["Zr", 0.4577, 0.1924, 0.8258], ["N", 0.1971, 0.585, 0.7325], ["O", 0.3085, 0.02, 0.9065], ["Zr", 0.406, 0.9356, 0.8807], ["O", 0.4791, 0.4818, 0.6369], ["O", 0.715, 0.5231, 0.6909], ["O", 0.6823, 0.3629, 0.8971], ["O", 0.6747, 0.8872, 0.9094], ["O", 0.6459, 0.8642, 0.9616], ["Ti", 0.1801, 0.6784, 0.701], ["O", 0.1746, 0.5119, 0.6785], ["O", 0.2182, 0.8897, 0.8616], ["Zr", 0.0673, 0.616, 0.7622], ["O", 0.5475, 0.1289, 0.8554], ["Ti", 0.7277, 0.2362, 0.884], ["Zr", 0.6987, 0.3694, 0.7194], ["N", 0.1303, 0.3085, 0.9578], ["Zr", 0.2948, 0.3482, 0.8367], ["Zr", 0.6612, 0.1644, 0.6592], ["Zr", 0.0097, 0.4285, 0.8231], ["O", 0.1251, 0.4683, 0.7843], ["O", 0.5759, 0.1274, 0.7969], ["Zr", 0.4017, 0.936, 0.778], ["O", 0.4678, 0.3547, 0.8573], ["O", 0.4019, 0.8013, 0.8509], ["Ti", 0.0055, 0.3492, 0.9394], ["Zr", 0.1351, 0.0099, 0.8766], ["N", 0.8409, 0.1593, 0.64], ["N", 0.5204, 0.046, 0.9602], ["O", 0.5828, 0.1668, 0.6977], ["O", 0.2391, 0.1444, 0.8467], ["O", 0.1294, 0.1366, 0.9069], ["O", 0.4349, 0.5487, 0.823], ["Ti", 0.7754, 0.9488, 0.8749], ["O", 0.8126, 0.987, 0.7939], ["O", 0.7835, 0.1101, 0.8593], ["N", 0.9919, 0.1413, 0.6844], ["O", 0.839, 0.2554, 0.8068], ["Zr", 0.7436, 0.3417, 0.7819], ["N", 0.4883, 0.0036, 0.6397], ["Ti", 0.6494, 0.0539, 0.7228], ["O", 0.3742, 0.6776, 0.6376], ["Zr", 0.6754, 0.8473, 0.767], ["Zr", 0.7034, 0.0497, 0.8183], ["O", 0.6884, 0.3418, 0.6379], ["O", 0.3203, 0.9955, 0.8118], ["O", 0.0869, 0.2809, 0.7392], ["Zr", 0.686, 0.0483, 0.9381], ["O", 0.6672, 0.86, 0.6381], ["O", 0.9196, 0.5175, 0.7964], ["O", 0.8685, 0.4655, 0.7431], ["Ti", 0.8517, 0.5039, 0.6585], ["O", 0.3581, 0.7827, 0.9126], ["O", 0.7034, 0.206, 0.7453], ["N", 0.516, 0.6806, 0.6847], ["O", 0.3483, 0.0238, 0.7454], ["N", 0.6714, 0.843, 0.844], ["N", 0.304, 0.3123, 0.6871], ["N", 0.2194, 0.7578, 0.7889], ["O", 0.5865, 0.0722, 0.9041], ["O", 0.013, 0.8124, 0.8159], ["O", 0.6052, 0.3977, 0.7533], ["O", 0.3389, 0.8306, 0.6824], ["Ti", 0.3117, 0.9692, 0.6574], ["O", 0.4003, 0.5079, 0.7594], ["Ti", 0.1449, 0.1501, 0.9447], ["O", 0.8323, 0.8305, 0.6836], ["O", 0.5351, 0.5884, 0.9021], ["Ti", 0.987, 0.1098, 0.7257], ["Ti", 0.5009, 0.8125, 0.6628], ["O", 0.3278, 0.6512, 0.9588], ["Zr", 0.5299, 0.4819, 0.7847], ["N", 0.2049, 0.8314, 0.9585], ["Ti", 0.2173, 0.4548, 0.7535], ["Ti", 0.1958, 0.6895, 0.9359], ["Zr", 0.3565, 0.4931, 0.6651], ["Ti", 0.6761, 0.6745, 0.6992], ["O", 0.8462, 0.2295, 0.9127], ["N", 0.5339, 0.8575, 0.7967], ["O", 0.0593, 0.0063, 0.738], ["Zr", 0.0117, 0.3343, 0.6661], ["O", 0.311, 0.1329, 0.639], ["O", 0.1658, 0.3209, 0.6392], ["O", 0.0047, 0.646, 0.6781], ["N", 0.1831, 0.9875, 0.6842], ["O", 0.7965, 0.0207, 0.7349], ["O", 0.0256, 0.5062, 0.9597], ["Zr", 0.6172, 0.4902, 0.8812], ["Ti", 0.0469, 0.5472, 0.882], ["Ti", 0.4911, 0.7388, 0.8285], ["O", 0.9765, 0.9731, 0.6383], ["O", 0.6828, 0.7148, 0.735], ["Ti", 0.835, 0.0061, 0.6603], ["O", 0.8941, 0.3966, 0.8641], ["N", 0.9251, 0.9217, 0.8658], ["Zr", 0.9949, 0.8217, 0.6654], ["O", 0.8404, 0.2002, 0.964], ["O", 0.1631, 0.8426, 0.6364], ["O", 0.5307, 0.9083, 0.7429], ["O", 0.125, 0.3586, 0.8413], ["O", 0.682, 0.6932, 0.7932], ["Ti", 0.1912, 0.1706, 0.667], ["O", 0.7547, 0.6152, 0.8535], ["Ti", 0.348, 0.0176, 0.9444], ["O", 0.5322, 0.5707, 0.9609], ["O", 0.8558, 0.6539, 0.6369], ["O", 0.1141, 0.4731, 0.9092], ["Ti", 0.1686, 0.8083, 0.8235]]}, "definitions": "The barrier for holes is the channel's valence edge less the insulator's, and that for electrons is the insulator's conduction edge less the channel's. By our own rule, the glass's valence edge passes over one filled level for every 20 anions, which in oxides usually puts it 0.2 to 0.7 eV under the highest, and with nitrogen can put it further. Its conduction edge passes over up to as many empty levels that are spread over fewer than ten atoms.", "run_times": ["r²SCAN and HSE06 on the channel's crystal (4 atoms): 11 s on 16 vCPUs (Intel Xeon).", "melt, quench and vibrations of the glass with PET-MAD, 6 runs (107 atoms): 2,692 to 2,924 s each on 4 vCPUs (AMD EPYC).", "r²SCAN relaxation of the glass in the DFT code, 6 runs (107 atoms): 212 to 533 s each on 16 vCPUs (AMD EPYC, Intel Xeon).", "levels of the glass in the DFT code, once with HSE06 and twice with dielectric-dependent PBE0, 6 runs (107 atoms): 325 to 610 s each on 16 vCPUs (AMD EPYC, Intel Xeon).", "melt and quench of the insulator on the channel with PET-MAD, 10 runs (289 atoms): 1,182 to 1,718 s each on 16 vCPUs (AMD EPYC).", "r²SCAN relaxation of the stack in the DFT code, 10 runs (379 atoms): 376 to 1,100 s each on 16 vCPUs (AMD EPYC, Intel Xeon)."]}